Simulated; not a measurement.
{"formula": "Ca4GdO(BO3)3", "space_group": "Cm", "property": "the electronic and static permittivities, Born charges and optical vibrations at Γ", "method": {"name": "the dielectric response, starting from the crystal as relaxed in r²SCAN+rVV10", "program": "our DFT code", "run_in": "r²SCAN+rVV10, with HSE06's ε∞", "as_run": ["Our DFT code calculated the vibrations at Γ and the Born charges in r²SCAN+rVV10, from the forces and the Berry phases with atoms moved, for the relaxed crystal, in its magnetic order and averaged over that order's domains. Perturbation theory here doesn't take that functional with spin, so the electronic permittivity is HSE06's, on the same structure. In our tests HSE06's electronic permittivity was 5% below the measured one in MnO, and 7 to 25% below PBEsol+U's in four oxides."], "by_quantity": ["birefringence: HSE06, on the structure from r²SCAN+rVV10, of the electrons alone, at long wavelengths; in size", "electronic permittivity: HSE06, on the structure from r²SCAN+rVV10", "refractive index: HSE06, on the structure from r²SCAN+rVV10, of the electrons alone, at long wavelengths"], "in_general": "Perturbation theory gives the electronic permittivity and, except in most magnets, the Born charges. Where it can't take the ground state's functional, another stands in. Harmonic vibrations give the ions' part. Against measurements, r²SCAN's electronic permittivity was typically 5% off (HSE06's 2%), at worst 31% high or 66% low, and the top frequency 3%. Across 120 crystals, r²SCAN's static permittivity was typically 4% off below 20, and 21% above. Our DFT code gives the electrons' response and force constants. A repeat uses VASP. Our own scripts take slopes where runs give only forces or Berry phases, impose symmetry and sum rules, find the modes, and apply Gonze and Lee's formulas."}, "notes": ["Our DFT code calculated the vibrations at Γ and the Born charges in r²SCAN+rVV10, from the forces and the Berry phases with atoms moved, for the relaxed crystal, in its magnetic order and averaged over that order's domains. Perturbation theory here doesn't take that functional with spin, so the electronic permittivity is HSE06's, on the same structure. In our tests HSE06's electronic permittivity was 5% below the measured one in MnO, and 7 to 25% below PBEsol+U's in four oxides."], "values": {"electronic_permittivity": "2.93 (in HSE06, on the structure from r²SCAN+rVV10)", "static_permittivity": 10.0, "refractive_index": "1.711 (in HSE06, on the structure from r²SCAN+rVV10)", "birefringence": "0.035 (in HSE06, on the structure from r²SCAN+rVV10)", "lowest_optical_vibration_at_Γ_in_cm⁻¹": "42 (in r²SCAN+rVV10)", "highest_vibration_at_Γ_without_the_longitudinal_shift_in_cm⁻¹": "1354 (in r²SCAN+rVV10)", "highest_vibration_at_Γ_with_the_longitudinal_shift_in_cm⁻¹": 1367}, "structure": {"cell": {"a": 8.05, "b": 15.942, "c": 3.539, "beta": 101.26}, "sites": [["Ca", "4b", 0, 0.1125, 0], ["Ca", "4b", 0.123, 0.3169, 0.328], ["Gd", "2a", 0.3591, 0, 0.6711], ["B", "2a", 0.7339, 0, 0.3727], ["B", "4b", 0.3105, 0.194, 0.756], ["O", "2a", 0.1847, 0, 0.0909], ["O", "2a", 0.5594, 0, 0.2737], ["O", "4b", 0.1527, 0.1715, 0.558], ["O", "4b", 0.3202, 0.4251, 0.4219], ["O", "4b", 0.3296, 0.2685, 0.9546], ["O", "4b", 0.4488, 0.1425, 0.7511]], "relaxed_in": "r²SCAN+rVV10", "starting_structure": "a measured one from the Crystallography Open Database"}, "notes_on_the_results": {"notes": ["Electronic permittivity ε∞, with the ions held: 2.95 along b, and from 2.86 to 2.98 in the plane of a and c, with a mean of 2.93. Well below the gap and above the vibrations, the mean gives a refractive index of 1.711, and the birefringence is 0.035.", "Born charges in e, as means over directions, with their range over an element's sites: Ca +2.38 to +2.43, Gd +3.75, B +1.94 to +2.11, O −2.36 to −1.85.", "Static permittivity, with the ions free and the cell held: 11.4 along b, and from 8.24 to 10.4 in the plane of a and c, with a mean of 10.0. Of the 7.11 that the ions add to the mean, 1.04 comes from the vibration at 131 cm⁻¹ (kinetic energy 53% O and 37% Ca), 0.72 from that at 257 cm⁻¹ (74% O and 14% Ca) and 0.68 from that at 326 cm⁻¹ (56% O and 36% Ca). The lowest vibration that adds 0.1 or more is at 95 cm⁻¹ (53% Gd, 26% O and 18% Ca), and adds 0.32. The polar vibrations' mean frequency, weighted by what each adds and taken over inverse squares, is 187 cm⁻¹.", "Optical vibrations at Γ, without the longitudinal shift, run from 42 to 1354 cm⁻¹, and number 51. The lowest one's kinetic energy is 49% O, 28% Ca and 23% Gd, and the highest one's 70% B and 30% O. With the field that a long polar wave brings, the highest frequency in any direction is 1367 cm⁻¹.", "For comparison, the crystal was relaxed again and calculated wholly in PBEsol, without dispersion forces. Its volume there is 0.3% smaller. That gives a mean electronic permittivity of 3.31 and a static one of 11.4, with the lowest vibration at 37 cm⁻¹."]}, "run_times": {"this_calculation": ["Our DFT code, r²SCAN+rVV10 finite-difference Γ-point phonons with their ground state (36 atoms, 36 k-points, spin-polarised): 7.8 h on 16 vCPUs (AMD EPYC).", "Our DFT code, r²SCAN+rVV10 single point with Berry-phase polarisation, 110 runs (36 atoms, 36 k-points, spin-polarised): 2.1 to 21 min each on 16 vCPUs, summing to 8.3 h.", "Our DFT code, r²SCAN+rVV10 single point with Berry-phase polarisation, with its SCF unconverged, 3 runs (36 atoms, 36 k-points, spin-polarised): 24 to 35 min each on 16 vCPUs, summing to 94 min.", "Our DFT code, HSE06 single point (36 atoms, 8 k-points, spin-polarised): 4.5 min on 16 vCPUs (AMD EPYC).", "Our DFT code, HSE06 DFPT permittivity and Born charges with their ground state (36 atoms, 8 k-points, spin-polarised): 15 min on 32 vCPUs (Intel Xeon).", "Our DFT code, PBEsol single point, 2 runs (36 atoms, spin-polarised): 30 s (36 k-points) and 82 s (96 k-points) on 16 vCPUs (AMD EPYC).", "Our DFT code, PBEsol relaxation (36 atoms, 36 k-points, spin-polarised, 9 steps): 4.0 min on 16 vCPUs (AMD EPYC).", "Our DFT code, PBEsol single point with band energies, 2 runs (36 atoms, 96 k-points, spin-polarised): 2.0 min (bands at 29 k-points) and 3.1 min (bands at 117 k-points) on 16 vCPUs (AMD EPYC).", "Our DFT code, PBEsol DFPT Γ-point phonons, permittivity and Born charges with their ground state (36 atoms, 36 k-points, spin-polarised): 2.3 h on 16 vCPUs (Intel Xeon).", "Together these used 332 vCPU-hours."]}}